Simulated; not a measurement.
{"subject": "Segregation of C as an interstitial to the coincidence interface of B20 CoSi(001) with Ta-terminated WC-type TaN(0001)", "series": ["Guests as interstitials at the coincidence interface of B20 CoSi(001) with Ta-terminated WC-type TaN(0001), in which the guest changes", "C as an interstitial at the interfaces of CoSi (B20), in which the other material or the faces that meet changes"], "method": "Plane-wave PAW r²SCAN, at a cutoff of 510 eV, with no spin–orbit coupling, zero-point energy or entropy. The periodic cell has 307 sites and one guest for every 1.54 nm² of the interface, 8.8 Å from its images. Its size is fixed, and its second interface, whose atoms are held, is 11.5 Å away across the CoSi. The learned potential PET-MAD proposed forms at the interface from 66 starts. r²SCAN relaxed 6 of those forms, mostly the likeliest to be lowest. The perfect crystal, in a cell of 128 sites, was searched likewise. Throughout, the perfect crystal included, the guest is an added atom. It may prefer another sort of site, which isn't compared here. A guest beside a vacancy wasn't tried, and a large one may lie lower there. Nor was it tried on the sites of the TaN or inside that, where it may lie lower. Relaxations ran to 0.015 eV/Å, looser than the program's default, on 3 k-points with a Gaussian smearing of 0.25 eV. Each energy is a single point on 18 k-points, at a smearing of 0.15 eV, with a search for lower electronic states, extrapolated to no smearing. In those the program solves a few k-points and interpolates to the rest, which isn't its default, and the search's trials take a coarser mesh. The other cells' meshes are about as dense. The other methods are such single points on r²SCAN's lowest structures, scaled to their own volume of CoSi: PBEsol (480 eV, lengths × 1.0007) and RPBE (480 eV, lengths × 1.0174). Neighbours are an element's atoms up to 1.25 times as far as its nearest. A segregation energy is a form's energy less that of the guest's lowest form in the perfect crystal, so a negative one means that the interface binds it. Whether the guest would dissolve or precipitate isn't tested.", "known_errors": "In our tests on 6 cases at interfaces, twice the area moved the lowest segregation energy by 0.04 eV on average (8% of the mean size, and at most 0.11 eV), and the change in the work of separation by 0.07 eV on average (8% of the mean size, and at most 0.18 eV). Harder searches on other potentials found a form over 0.05 eV lower, in the bulk or at the interface, in none of 20 random cases, and on the faces in 4 of 20. None of those tests had a compound wire or SiO2. An added guest in a conducting compound has many forms. ", "lab_check": "Too few measurements could be compared to pass or fail our segregation energies at interfaces. Against the only one, a loosely measured enthalpy at Al's interface with Al₂O₃, r²SCAN bound the guest too weakly, by 57% of the measured size.", "clean_interface": {"method": "r²SCAN", "surface_cells_of_wire_and_partner": [8, 21], "angle_between_their_shortest_lattice_vectors_deg": 0.0, "wire_strain_percent": 0, "partner_principal_strains_percent": [-0.5, -1.5], "wire_thickness_A": 11.5, "partner_thickness_A": 10.9, "wire_atoms_in_a_full_layer": 32, "wire_atoms_added_at_the_interface": 0, "wires_outer_layers": [{"atoms": 32, "spacing_from_the_partners_first_layer_A": 2.45}], "pairs_across_the_interface": {"Co-N": {"shortest_A": 3.55}, "Co-Ta": {"shortest_A": 2.39, "within_3.55_A": {"pairs_per_nm2": 27.3, "mean_A": 2.94}}, "Si-N": {"shortest_A": 3.57}, "Si-Ta": {"shortest_A": 2.43, "within_3.37_A": {"pairs_per_nm2": 27.3, "mean_A": 2.88}}}, "work_of_separation_J_m2": 4.14, "work_of_parting_one_layer_within_the_wire_J_m2": 3.03, "doubts": ["Some of these results are doubtful; see the notes after them."], "found_by": "learned potentials' searches over translations and the number of the wire's formula units, with the lowest forms relaxed in r²SCAN. The orientation and termination were chosen, and the interface was kept sharp.", "notes_on_the_results": {"doubts": ["It has an electronic state 0.25 eV a cell below the one in which it was relaxed."]}}, "doubts": ["Some of these results are doubtful; see the notes after them."], "in_the_perfect_crystal": [{"form": "interstitial", "r²SCAN": {"nearest_site_of_the_clean_cell_A": 1.27, "guest_to_neighbours_A": {"Si": [1.73, 1.77], "Co": [1.81, 1.95, 2.01]}, "guest_Voronoi_volume_A3": 7.6, "largest_move_of_the_host_A": 0.48, "guest_Bader_charge_e": -2.06, "guest_Hirshfeld_moment_muB": 0.0}, "PBEsol": {"guest_Hirshfeld_moment_muB": 0.0}, "RPBE": {"guest_Hirshfeld_moment_muB": 0.0}}, {"form": "interstitial", "r²SCAN": {"nearest_site_of_the_clean_cell_A": 1.78, "guest_to_neighbours_A": {"Co": [1.85, 1.85, 1.85], "Si": [1.91, 1.92, 1.92]}, "guest_Voronoi_volume_A3": 6.7, "largest_move_of_the_host_A": 0.17, "guest_Bader_charge_e": -2.16, "guest_Hirshfeld_moment_muB": 0.0, "above_the_lowest_eV": 0.07}}], "at_the_interface": [{"form": "interstitial, 0.3 Å from the plane", "such_places_per_nm2": 0.65, "r²SCAN": {"nearest_site_of_the_clean_cell_A": 1.76, "guest_to_neighbours_A": {"Co": [1.89, 1.94], "Si": [2.0], "Ta": [2.09, 2.22, 2.23]}, "guest_Voronoi_volume_A3": 9.1, "largest_move_of_the_host_A": 0.35, "guest_Bader_charge_e": -1.66, "guest_Hirshfeld_moment_muB": 0.0, "segregation_energy_eV": -3.79}, "PBEsol": {"guest_Hirshfeld_moment_muB": 0.0}, "RPBE": {"guest_Hirshfeld_moment_muB": 0.0}}, {"form": "interstitial, 0.4 Å from the plane", "such_places_per_nm2": 0.65, "r²SCAN": {"nearest_site_of_the_clean_cell_A": 1.51, "guest_to_neighbours_A": {"Si": [1.88, 2.13], "Co": [2.02], "Ta": [2.13, 2.18, 2.2]}, "guest_Voronoi_volume_A3": 9.3, "largest_move_of_the_host_A": 0.4, "guest_Bader_charge_e": -2.02, "guest_Hirshfeld_moment_muB": 0.0, "segregation_energy_eV": -3.7}}, {"form": "interstitial, on the plane", "such_places_per_nm2": 0.65, "r²SCAN": {"nearest_site_of_the_clean_cell_A": 1.55, "guest_to_neighbours_A": {"Si": [1.81], "Co": [1.96], "Ta": [2.04, 2.09, 2.14]}, "guest_Voronoi_volume_A3": 9.5, "largest_move_of_the_host_A": 0.27, "guest_Bader_charge_e": -1.98, "guest_Hirshfeld_moment_muB": 0.0, "segregation_energy_eV": -3.52}}, {"form": "interstitial, 0.2 Å from the plane", "such_places_per_nm2": 0.65, "r²SCAN": {"nearest_site_of_the_clean_cell_A": 1.78, "guest_to_neighbours_A": {"Co": [1.9, 1.96], "Si": [1.94], "Ta": [2.09, 2.11, 2.22]}, "guest_Voronoi_volume_A3": 8.6, "largest_move_of_the_host_A": 0.18, "guest_Bader_charge_e": -1.86, "guest_Hirshfeld_moment_muB": 0.0, "segregation_energy_eV": -3.43}}, {"form": "interstitial, 0.3 Å from the plane", "such_places_per_nm2": 0.65, "r²SCAN": {"nearest_site_of_the_clean_cell_A": 1.68, "guest_to_neighbours_A": {"Co": [1.86, 1.99], "Si": [2.08, 2.59], "Ta": [2.09, 2.11, 2.24]}, "guest_Voronoi_volume_A3": 8.8, "largest_move_of_the_host_A": 0.19, "guest_Bader_charge_e": -1.69, "guest_Hirshfeld_moment_muB": 0.02, "segregation_energy_eV": -3.35}}, {"form": "interstitial, 0.5 Å from the plane", "such_places_per_nm2": 0.65, "r²SCAN": {"nearest_site_of_the_clean_cell_A": 1.49, "guest_to_neighbours_A": {"Si": [1.88, 1.97], "Co": [2.09, 2.1], "Ta": [2.15, 2.29, 2.4]}, "guest_Voronoi_volume_A3": 8.8, "largest_move_of_the_host_A": 0.4, "guest_Bader_charge_e": -2.2, "guest_Hirshfeld_moment_muB": 0.0, "segregation_energy_eV": -3.22}}], "lowest_form": {"segregation_energy_eV": {"r²SCAN": -3.79, "PBEsol": -3.83, "RPBE": -3.41}, "agreement": "The methods agree on the sign. In r²SCAN, PBEsol and RPBE the interface binds the guest. They span 0.42 eV, or 11% of the largest."}, "cohesion": {"method": "The cell is parted between its two materials by 13 Å of vacuum, with a dipole correction, and relaxed. The change in the work of separation is the guest's energy on the faces less that in its lowest form at the interface (Rice and Wang's measure), so a positive one strengthens it and a negative one embrittles it. This is ideal brittle parting, with no plasticity, and it matters only as far as the guest gathers there. r²SCAN relaxed 11 of the potential's forms on the faces. The two materials stay joined at the cell's second interface.", "lab_check": "This sort missed its lab check, of the sign of a guest's effect on adhesion. With the guest in the lowest form that counted on either face, r²SCAN (in some cases r²SCAN+rVV10) had the right sign in 12 of 13 cases where it lowers a measured adhesion, and in 6 of 11 where it raises one (3 of 11 before we found values on oxides' faces unsound, and stopped counting them). With the guest kept on the wire's face those were 9 of 13 and 9 of 11. Most of the measurements are loose, and a bare face can be far more reactive than a real one.", "doubts": ["Some of these results are doubtful; see the notes after them."], "with_the_guest_on_the_face_of_the_wire": {"form": "added, 0.5 Å beyond the outermost plane of the face of CoSi", "r²SCAN": {"guest_to_neighbours_A": {"Si": [1.78, 1.81], "Co": [2.04, 2.05]}, "largest_move_of_the_host_A": 0.4, "guest_Bader_charge_e": -2.06, "guest_Hirshfeld_moment_muB": 0.17, "change_in_work_function_eV": 0.05, "segregation_energy_eV": -2.79}, "PBEsol": {"guest_Hirshfeld_moment_muB": 0.0}, "RPBE": {"guest_Hirshfeld_moment_muB": 0.03}, "change_in_work_of_separation_eV_per_guest": {"r²SCAN": 1.0, "PBEsol": 1.18, "RPBE": 0.9}, "at_this_coverage": {"r²SCAN": {"J_m2": 0.1, "percent_of_the_clean_work": 2.5}}, "agreement": "The methods agree on the sign. In r²SCAN, PBEsol and RPBE it raises the work of this parting, which may not be the easiest. They span 0.28 eV, or 24% of the largest."}, "with_the_guest_on_the_face_of_the_other_material": {"form": "added, 1.1 Å beyond the outermost plane of the face of TaN", "r²SCAN": {"guest_to_neighbours_A": {"Ta": [2.05, 2.05, 2.05]}, "largest_move_of_the_host_A": 0.08, "guest_Bader_charge_e": -1.59, "guest_Hirshfeld_moment_muB": 0.0, "change_in_work_function_eV": -0.08, "segregation_energy_eV": -4.8}, "PBEsol": {"guest_Hirshfeld_moment_muB": 0.0}, "RPBE": {"guest_Hirshfeld_moment_muB": 0.0}, "change_in_work_of_separation_eV_per_guest": {"r²SCAN": -1.01, "PBEsol": -0.57, "RPBE": -0.93}, "at_this_coverage": {"r²SCAN": {"J_m2": -0.11, "percent_of_the_clean_work": -2.5}}, "agreement": "The methods agree on the sign. In r²SCAN, PBEsol and RPBE it lowers the work of this parting, which may not be the easiest. They span 0.44 eV, or 44% of the largest.", "on_another_form": "In PBEsol the change is that of another of r²SCAN's forms there, which lies lower in that method."}, "notes_on_the_results": {"doubts": ["A form on the faces that relaxed about 0.9 eV lower isn't counted, since in it the guest has sunk into the other material, or displaced one of its atoms.", "In r²SCAN and RPBE, on the faces, the cell without the guest is magnetic, which may be an artefact.", "The clean CoSi parts more easily within itself, so this isn't where the joint would break, and its own atoms may also gain by staying on the other face."]}}, "structure": {"about": "The lowest form at the interface, relaxed in r²SCAN, in Å, from the guest outwards. The interface is normal to z.", "cell": [[8.764, 0.0, 0.0], [-4.382, 17.529, 0.0], [-0.312, -1.051, 22.454]], "atoms": "C 0.00 0.00 0.00; Co 0.55 1.43 -1.10; Co -0.86 -0.61 -1.63; Si 1.62 -0.61 -1.00; Ta 1.27 -0.83 1.45; Ta -1.61 -0.82 1.28; Ta -0.23 1.79 1.31; Si -1.72 1.52 -1.40; N -0.24 0.09 2.79; Co 0.64 -2.65 -0.84; Si -3.05 -0.58 -0.92; Si 0.55 0.57 -3.18; Si -1.66 -2.78 -1.04; Ta 2.67 1.78 1.18; Si 2.73 1.44 -1.75; Ta -0.23 -3.39 1.33; Co 1.44 -1.58 -3.05; Ta -3.10 1.76 1.33; Si 1.46 3.45 -0.86; N 2.71 0.10 2.75; N 1.23 -2.50 2.80; N 1.23 2.59 2.78; Co -0.79 3.66 -1.60; N -1.66 -2.45 2.81; N -3.14 0.06 2.72; Co 3.67 -0.65 -1.87; N -1.68 2.63 2.78; Si -0.80 -1.58 -3.81; Si 2.75 -2.84 -1.63; Co -1.66 0.56 -3.94; Co 1.42 2.76 -3.06; Ta 4.14 -0.74 1.18; Co -4.01 1.49 -0.88; Ta 2.69 -3.32 1.21; Co -2.89 -1.64 -2.96; Ta 1.24 -0.77 4.23; Ta -0.23 1.75 4.21; Ta -1.69 -0.76 4.20; Si -3.04 3.56 -0.80; Ta -3.13 -3.29 1.38; Si 0.52 -3.71 -2.93; Ta 1.25 4.35 1.45; Si -0.80 2.79 -3.82; Ta -1.66 4.35 1.27; Co 2.73 0.56 -4.00; Si -3.78 0.62 -3.13; Co -2.93 2.73 -2.97; Si 1.45 -4.82 -0.77; Co -0.79 -4.95 -1.42; Ta 2.70 1.75 4.18; Ta -0.23 -3.28 4.24; Co 0.52 1.50 -5.25; Si 1.41 -0.76 -5.28; Ta -3.15 1.75 4.20; N 4.15 -2.44 2.73; Si 3.61 -1.58 -3.90; Co 4.78 -2.71 -0.82; Co -1.66 -3.81 -3.81; N -0.23 0.07 5.65; Co 0.57 5.63 -0.66; N -0.23 -4.99 2.88; Si 0.55 4.95 -2.94; Si -3.04 -4.94 -0.74; N -0.24 5.13 2.83; Co 0.53 -2.90 -5.12; Ta 4.16 -0.76 4.17; N -4.60 2.58 2.75; Ta 2.69 -3.27 4.21; Si 3.60 2.80 -3.86; Co 2.71 -3.81 -3.81; Si -2.96 -0.77 -5.25; Ta 1.23 4.25 4.26; Ta 1.20 -5.84 1.50; Si -1.62 5.84 -1.18; Co -0.73 -0.71 -6.12; Ta -3.15 -3.27 4.23; Ta -1.68 -5.85 1.33; Ta -1.69 4.26 4.23; N 2.70 0.08 5.64; N 1.23 -2.44 5.67; N 2.69 -4.95 2.83; N 1.23 2.58 5.66; Co 3.63 -4.98 -1.59; N -1.69 -2.44 5.67; Co -1.67 4.92 -3.80; N 2.72 5.10 2.84; N -1.70 2.57 5.66; Ta -4.66 4.26 1.30; Si -1.60 1.44 -6.08; N -3.16 0.08 5.64; Si 2.75 5.73 -1.31; Si 1.41 3.64 -5.24; N -3.15 -4.97 2.83; Co -5.14 3.66 -1.70; N -3.15 5.08 2.81; Co -3.84 1.50 -5.23; Co 1.44 -5.95 -2.79; Co 2.70 4.92 -3.81; Si 2.79 1.43 -6.10; Si -1.61 -2.96 -5.98; Si 4.98 -3.73 -2.95; Si -3.79 4.98 -2.93; Co -3.84 5.78 -0.66; Si -0.79 -5.95 -3.58; Ta -0.23 6.86 1.37; Si -2.96 3.63 -5.21; Co -0.73 3.69 -6.09; Co 0.60 -7.12 -0.61; Co 3.68 -0.72 -6.12; Ta 4.15 -5.74 1.35; Si 2.79 -2.97 -5.97; Ta 1.22 -0.76 7.10; Ta -0.24 1.74 7.10; Ta 1.23 -5.79 4.31; Ta -1.70 -0.76 7.08; Si 1.39 -5.14 -5.04; Ta -1.69 -5.78 4.28; N 4.15 -2.42 5.65; Si 0.60 0.60 -7.50; Si -1.64 -7.29 -1.11; Ta -4.61 4.25 4.24; N -0.23 -4.94 5.73; Ta -3.16 6.77 1.49; N -0.23 5.08 5.70; Co 1.49 -1.66 -7.36; Co 4.94 -2.92 -5.12; Co 1.44 7.07 -2.79; N -4.61 2.58 5.66; Co 0.53 5.86 -5.05; Ta 2.69 1.74 7.09; Si 2.76 -7.21 -1.33; Co -0.73 -5.10 -5.91; Ta -0.24 -3.27 7.13; Si 3.60 -5.96 -3.65; Ta -3.16 1.74 7.11; Ta -0.23 6.76 4.28; N 2.69 -4.94 5.71; Co 1.48 2.77 -7.39; Si -0.79 7.15 -3.62; Si 1.37 7.92 -0.70; Co -2.90 -1.67 -7.37; N 2.70 5.08 5.71; N 1.23 -7.49 2.87; Co -2.92 7.10 -2.75; N -1.67 -7.46 2.89; N -3.16 -4.93 5.71; N 1.23 7.58 2.87; Ta 4.15 -0.75 7.09; Co -0.76 8.09 -1.46; Ta 2.69 -3.26 7.10; Si 0.58 -3.81 -7.31; N -3.16 5.08 5.71; Ta 4.15 -5.77 4.27; N -1.69 7.61 2.87; Ta 1.23 4.24 7.14; Si -3.77 0.60 -7.48; Co -2.89 2.77 -7.38; Si -0.77 -1.61 -8.22; Si -1.58 5.82 -5.91; Ta -3.16 -3.25 7.13; Ta -1.70 4.24 7.12; Ta -0.25 -8.34 1.39; N -0.25 0.06 8.49; Co -1.64 0.55 -8.33; Ta -3.15 6.75 4.31; Si 0.55 -8.14 -2.79; Co 3.67 -5.10 -5.91; Co -3.85 5.86 -5.04; Si -3.00 8.11 -0.70; Co 4.87 -7.22 -0.63; Si 2.78 5.80 -5.92; Co -5.11 3.68 -6.08; Si -0.74 2.85 -8.25; Co 2.75 0.51 -8.31; Ta 2.70 -8.25 1.30; Co 0.52 -7.28 -4.92; Co 5.86 -6.01 -2.77; N 2.68 0.07 8.52; N 1.20 -2.41 8.53; N 4.15 -7.43 2.84; N 1.21 2.55 8.52; Si 0.60 5.02 -7.42; N -1.70 -2.44 8.55; N -1.70 2.53 8.55; N -3.17 0.10 8.51; Si 3.64 -1.65 -8.22; Co -1.67 -8.22 -3.66; Ta -6.06 6.76 1.31; Co -1.67 -3.89 -8.22; Si 5.79 -5.16 -5.05; Ta 1.22 -5.77 7.20; N -4.60 7.57 2.90; Ta -0.23 -8.28 4.32; Ta -1.70 -5.77 7.17; Co 2.70 -8.21 -3.65; Co 2.78 -3.87 -8.13; Si 3.62 2.83 -8.24; Co 1.48 -6.04 -7.12; N 1.23 -7.45 5.77; Si -1.61 -7.35 -5.80; Ta -4.61 4.25 7.15; Si 1.41 7.98 -5.01; Si -5.17 7.15 -3.61; N -1.69 -7.44 5.76; N 1.23 7.59 5.74; Si -3.78 5.01 -7.33; N -1.69 7.59 5.75; Si 5.00 -3.83 -7.36; Co -5.16 8.08 -1.43; Ta 2.69 -8.27 4.29; Si 2.79 -7.34 -5.78; Co -1.63 5.01 -8.20; Co 0.60 1.55 -9.64; N 4.15 -2.38 8.54; Ta -0.23 6.75 7.17; Si -2.97 7.99 -5.00; N -0.25 -4.92 8.60; N -0.23 5.04 8.54; Co 0.57 -2.94 -9.46; Si 4.97 -8.16 -2.81; Si 1.46 -0.84 -9.82; Co -0.72 8.04 -5.87; Co 2.71 4.96 -8.25; Si -0.83 -5.97 -7.98; Ta -6.07 6.75 4.28; Ta -1.70 -0.75 9.89; N -4.61 2.59 8.57; Ta 4.15 -5.75 7.16; Ta 5.64 -8.24 1.47; Co 4.92 -7.30 -4.94; Ta -0.22 1.67 10.02; Ta 1.21 -0.77 10.07; Co 1.46 7.13 -7.17; N 2.68 -4.91 8.59; N 4.15 -7.44 5.74; Si -2.94 -0.73 -9.86; N 2.69 5.05 8.60; N -3.16 -4.88 8.59; Ta -3.15 6.75 7.22; Ta 2.66 1.76 9.93; Co -3.80 1.55 -9.60; N -3.15 5.07 8.60; Co -0.73 -0.76 -10.44; Co -2.90 7.14 -7.16; Ta -0.21 -3.26 10.06; N -4.61 7.58 5.77; Si -1.56 1.59 -10.36; Si 3.66 -6.02 -8.00; Si 1.46 3.71 -9.95; Ta -3.17 1.76 10.10; Ta 2.66 -3.16 9.92; Si -2.94 3.76 -9.67; Si 2.84 1.40 -10.37; Ta 4.14 -0.66 10.01; Si 1.44 -5.18 -9.42; Si 0.58 -8.17 -7.12; Si -1.53 -3.02 -10.32; Si -0.71 7.23 -8.08; Ta 5.61 -8.28 4.31; Ta -1.65 4.19 9.92; Ta 1.21 4.16 10.08; Ta -0.23 -8.27 7.24; Co 5.85 -6.05 -7.14; Ta -3.19 -3.16 10.10; Co 3.65 -0.89 -10.44; Si 2.75 -3.17 -10.28; Co -0.79 3.87 -10.42; Co -5.12 8.03 -5.87; Co 4.97 -2.97 -9.58; Ta 2.69 -8.27 7.20; Co 0.59 6.01 -9.63; Co -0.59 -5.15 -10.23; N 1.22 -7.42 8.68; N 1.21 7.59 8.61; N -1.70 -7.45 8.67; Ta -6.07 6.75 7.18; N -1.69 7.55 8.65; Co -1.68 -8.25 -8.06; Ta -1.73 -5.73 10.01; Co 0.49 -7.27 -9.17; Co -3.82 5.96 -9.37; Ta 1.23 -5.74 10.19; Co 2.75 -8.20 -7.96; Ta -4.61 4.27 10.09; Si -5.18 7.20 -8.04; Si 4.99 -8.18 -7.24; Co 3.56 -5.31 -10.20; Si -1.69 6.13 -10.24; Ta -0.22 6.66 10.07; N 4.16 -7.39 8.61; Co -5.05 3.80 -10.40; Si 2.86 6.05 -10.28; Ta 4.14 -5.69 10.06; Ta 5.61 -8.27 7.20; N -4.61 7.58 8.69; Si -1.53 -7.25 -10.13; Ta -3.14 6.71 10.21; Si 2.52 -7.28 -10.02; Si -2.93 8.08 -9.35; Si 5.84 -5.17 -10.04; Co 5.01 -7.26 -9.42; Si 1.46 8.18 -10.04; Ta -0.20 -8.27 10.24; Co -0.83 8.29 -10.21; Ta 2.72 -8.26 10.04; Ta -6.10 6.72 10.04; Co -4.94 8.20 -10.19; Ta 5.57 -8.32 10.11"}, "notes_on_the_results": {"doubts": ["r²SCAN gives CoSi moments here that are probably that functional's error, and which have moved its values at such interfaces by up to about 30%. So the other methods are the better guide.", "In r²SCAN, at the interface, the cell without the guest is magnetic, which may be an artefact."]}, "run_times": ["relaxations with the learned potential PET-MAD, which propose the guest's sites, 3 runs (128 to 307 atoms): 188 to 1,378 s each on 16 vCPUs (AMD EPYC, Intel Xeon).", "r²SCAN relaxation, 6 runs (128 to 129 atoms): 131 to 283 s each on 8 vCPUs (AMD EPYC, Intel Xeon).", "r²SCAN single point, with a search for lower electronic states, in the DFT code, 12 runs (128 to 308 atoms): 32 to 984 s each on one H200.", "r²SCAN single point, with a search for lower electronic states, in the DFT code, 2 runs (129 atoms): 506 to 542 s each on 16 vCPUs (AMD EPYC).", "PBEsol stresses of the perfect crystal, for its lattice, in the DFT code (8 atoms): 11 s on 16 vCPUs (AMD EPYC).", "PBEsol single point, with a search for lower electronic states, in the DFT code (129 atoms): 304 s on 16 vCPUs (AMD EPYC).", "PBEsol single point, with a search for lower electronic states, in the DFT code, 7 runs (128 to 308 atoms): 21 to 101 s each on one H200.", "RPBE stresses of the perfect crystal, for its lattice, in the DFT code (8 atoms): 11 s on 16 vCPUs (AMD EPYC).", "RPBE single point, with a search for lower electronic states, in the DFT code (129 atoms): 255 s on 16 vCPUs (AMD EPYC).", "RPBE single point, with a search for lower electronic states, in the DFT code (128 atoms): 24 s on one H100.", "r²SCAN relaxation, 17 runs (307 to 308 atoms): 26 to 420 s each on one H200.", "r²SCAN relaxation, 7 runs (307 to 308 atoms): 948 to 1,495 s each on 16 vCPUs (AMD EPYC).", "RPBE single point, with a search for lower electronic states, in the DFT code, 6 runs (307 to 308 atoms): 54 to 451 s each on one H200."]}